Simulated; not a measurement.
{"series": "Pt(MeCp)(CH3)3* → Pt(MeCp)(CH3)2* + CH3* (MeCp is methylcyclopentadienyl, C6H7), on the clean faces of conductors", "what_changes": "the face", "about": "These values are gathered from the members' own records, and the series may have further members that aren't given here. A pair of members is compared in the methods that have both. The methods disagree on it if two put it in opposite orders, each by more than any stated margin, and it's otherwise too close to tell if one is within that margin. Signs are counted likewise. A percentage is null where the mean size is within the margin. Agreement between methods doesn't show that they're right.", "quantities": [{"quantity": "the reaction's energy, in eV", "methods_and_checks": ["Plane-wave PAW DFT. rev-vdW-DF2 made the structures and vibrations, from starts that learned potentials proposed, and r²SCAN+rVV10, optB88-vdW and RPBE are single points on those structures. optB88-vdW is close kin to rev-vdW-DF2, so their agreement shows little, and RPBE has no dispersion, so it binds large fragments too weakly. A star marks what is adsorbed. Each fragment is alone in its cell on a clean face, where a film that grows is crowded and rough. Energies are electronic, with no zero-point energy unless they say so. Against 9 binding energies of H, O and small molecules on Ru, Rh and Ir, derived from measurements, the mean absolute error was 0.33 eV (29% of the mean size) in rev-vdW-DF2, 0.49 (43%) in r²SCAN+rVV10, 0.33 (29%) in optB88-vdW and 0.29 (25%) in RPBE. In rev-vdW-DF2, all of them were too strong. RPBE's error is mostly that of NH₃ and two alkanes, which it binds too weakly or not at all. In rev-vdW-DF2, 7 differences between them of over 0.2 eV (0.61 on average) were 25% off, and 100% had the right sign. So rev-vdW-DF2 missed our pass mark (0.2 eV and 25%, with differences under 50% off and 85% right in sign). Trends between faces are barely tested. No measured case had a halogen, a precursor or a large ligand, or was on Mo or a compound. In all 26 whole reactions that were checked against tabulated enthalpies (of metal halides, carbonyls and RuO₄), all four methods put the way from the gaseous precursor to the film too far uphill, by a mean 1.6 to 1.9 eV a molecule (47% to 57% of the mean size). Their spread doesn't show this error, and how it's shared among the steps is unknown."], "members": [{"member": "Pt(111)", "note": "Pt(MeCp)(CH3)3* is taken as it lands from the gas, with no full bond from its Pt to the slab. A form with one may be much lower, and may be the one in which it lands on another face. Pt(MeCp)(CH3)2* has a ring that lies on the slab, and holds its Pt by only one carbon, so it's well on the way to splitting.", "rev-vdW-DF2": -2.09, "r²SCAN+rVV10": -2.41, "optB88-vdW": -2.04, "RPBE": -1.3}, {"member": "PtSi(011)", "note": "Pt(MeCp)(CH3)3* is taken as it lands from the gas, with no full bond from its Pt to the slab. A form with one may be much lower, and may be the one in which it lands on another face.", "rev-vdW-DF2": -2.87, "r²SCAN+rVV10": -3.25, "optB88-vdW": -2.82, "RPBE": -2.16}], "agreement": {"margin": 0.05, "all methods but RPBE": {"on_each_member's_sign": {"agree": 2, "disagree": 0}, "on_each_pair's_order": {"agree": 1, "disagree": 0}}, "all methods": {"on_each_member's_sign": {"agree": 2, "disagree": 0}, "on_each_pair's_order": {"agree": 1, "disagree": 0}}, "r²SCAN+rVV10 against rev-vdW-DF2": {"on_each_member's_sign": {"agree": 2, "disagree": 0}, "on_each_pair's_order": {"agree": 1, "disagree": 0}, "mean_difference": -0.35, "mean_absolute_difference_as_percent_of_the_mean_size": 14.1, "mean_absolute_difference_in_changes_between_members_as_percent_of_their_mean_size": 7.7}, "optB88-vdW against rev-vdW-DF2": {"on_each_member's_sign": {"agree": 2, "disagree": 0}, "on_each_pair's_order": {"agree": 1, "disagree": 0}, "mean_difference": 0.05, "mean_absolute_difference_as_percent_of_the_mean_size": 2.0, "mean_absolute_difference_in_changes_between_members_as_percent_of_their_mean_size": 0.0}, "RPBE against rev-vdW-DF2": {"on_each_member's_sign": {"agree": 2, "disagree": 0}, "on_each_pair's_order": {"agree": 1, "disagree": 0}, "mean_difference": 0.75, "mean_absolute_difference_as_percent_of_the_mean_size": 30.2, "mean_absolute_difference_in_changes_between_members_as_percent_of_their_mean_size": 10.3}}}, {"quantity": "the barrier, as the rise from the reactants to the highest of them, the top and the products, in eV", "methods_and_checks": ["Plane-wave PAW DFT. rev-vdW-DF2 made the structures and vibrations, from starts that learned potentials proposed, and r²SCAN+rVV10, optB88-vdW and RPBE are single points on those structures. optB88-vdW is close kin to rev-vdW-DF2, so their agreement shows little, and RPBE has no dispersion, so it binds large fragments too weakly. A star marks what is adsorbed. Each fragment is alone in its cell on a clean face, where a film that grows is crowded and rough. Energies are electronic, with no zero-point energy unless they say so. Against 15 barriers of small molecules on Ru, Rh, Ir and NiAl, derived from measurements (three are those of functionals that match molecular beams, one of them RPBE), the mean absolute error was 0.41 eV (46% of the mean size) in rev-vdW-DF2, 0.50 (55%) in r²SCAN+rVV10, 0.35 (39%) in optB88-vdW and 0.16 (18%) in RPBE. On average rev-vdW-DF2 put the 7 from the gas 0.56 eV (77%) too low, the 5 splittings on the surface 0.29 eV (31%) too low and the 3 recombinations 0.28 eV (22%) too high. In rev-vdW-DF2, 29 differences between them of over 0.2 eV (0.87 on average) were 58% off, and 86% had the right sign. So rev-vdW-DF2 missed our pass mark (0.2 eV and 25%, with differences under 50% off and 85% right in sign). RPBE met it. Trends between faces are barely tested. No measured case had a halogen, a precursor or a large ligand, or was on Mo or a silicide. In all 26 whole reactions that were checked against tabulated enthalpies (of metal halides, carbonyls and RuO₄), all four methods put the way from the gaseous precursor to the film too far uphill, by a mean 1.6 to 1.9 eV a molecule (47% to 57% of the mean size). Their spread doesn't show this error, and how it's shared among the steps is unknown."], "members": [{"member": "Pt(111)", "note": "On the lowest proposed path DFT couldn't converge this step's saddle, so the barrier is only an estimate, which may be too high or too low. Pt(MeCp)(CH3)3* is taken as it lands from the gas, with no full bond from its Pt to the slab. A form with one may be much lower, and may be the one in which it lands on another face. Pt(MeCp)(CH3)2* has a ring that lies on the slab, and holds its Pt by only one carbon, so it's well on the way to splitting.", "rev-vdW-DF2": 0.58, "r²SCAN+rVV10": 0.66, "optB88-vdW": 0.51, "RPBE": 0.32}, {"member": "PtSi(011)", "note": "Pt(MeCp)(CH3)3* is taken as it lands from the gas, with no full bond from its Pt to the slab. A form with one may be much lower, and may be the one in which it lands on another face.", "r²SCAN+rVV10": 0.65, "optB88-vdW": 0.55, "RPBE": 0.7}]}]}